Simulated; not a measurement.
{"title": "The residual resistivity of Al3Zr (D023) with Cl on sites of Zr, 5.8 for each 100 of all its sites, which is 23% of its Zr sites", "composition, at.%": {"Zr": 19.2, "Al": 75.0, "Cl": 5.8}, "the perfect crystal": "Al3Zr (D023), I4/mmm (139)", "series": ["The residual resistivity of Al3Zr (D023) with Cl on sites of Zr", "The residual resistivity of Al3Zr (D023) with defects, about 6 for each 100 of all the crystal's sites", "The residual resistivity of aluminides with Cl on sites of the other element, about 6 for each 100 of all the crystal's sites"], "method": "The Kubo–Greenwood formula, summed by our own script on the levels and velocities of plane-wave PAW DFT in VASP 6.6.1, in r²SCAN, PBEsol and LDA, all on structures that PBEsol relaxed at 400 eV on 2×2×2 k-points. Each method has one self-consistent run on each cell, on 8 other inequivalent k-points, at 400 eV, with a Gaussian smearing of 0.1 eV and the PBE PAW datasets Al, Cl and Zr_sv. The runs have no spin, and no moments were tried. A periodic cell conducts perfectly by itself, so each one's conductivity, as a mean over directions, was summed with an added scattering rate η of 0.1 to 0.5 eV (a Lorentzian's half width), and fitted to 1/(ρ + aη) + cη. The result is the cells' mean ρ, and the extrapolation is our own. The atoms are at rest, so it leaves out phonons, as well as grain boundaries, surfaces, spin–orbit coupling and localisation beyond the cell.", "structures found by": "Three supercells of different shapes each had 52 Zr and 156 Al sites. In each, 12 random Zr atoms were replaced by Cl. Each cell was shaken and relaxed on the learned potential PET-MAD, and PBEsol then relaxed its atoms and its cell. The disorder is frozen in, and wasn't annealed. We didn't calculate whether the crystal would hold so much, or would hold it in this form, so a real film may instead have other defects, clusters or a second phase.", "our tests": "We compared about 680 of our results with about 3 defects for each 100 sites, in PBEsol, with the dilute limit by another method and program, which they needn't match exactly. In hosts with ample carriers, about 530 defects with no spin gave a median of 0.99 times that limit, with four fifths between 0.78 and 1.22 times, and all between 0.3 and 2.5. Another 70 weak scatterers, whose limit is under 5 µΩ·cm, gave 0.8 to 2.3 times, and 34 that were run with spin 0.2 to 1.9. In semimetals and other hosts with few carriers, 46 gave 0.1 to 3.3 times. That leaves out the cases that we call unresolved and ten whose guests lay in another place, and no larger amount was compared. The functionals share these errors, so their spread is no bound on them.", "lab check": "This method narrowly passed its lab check on crystals. r²SCAN (or PBEsol, for three with moments) was off by a factor of 1.32 on average, where our limit for passing is 1.35, against the measured residual resistivities of 21 crystals with 2 to 26% of vacancies or solutes. It gave 0.6 to 1.3 times the measured value, but 3.5 times for one nitride whose perfect crystal is unstable. It put in the right order all ten pairs that differ only in amount, and whose measured values differ by over 20%. None had interstitials or exchanged atoms, and none was of NiAl, TiN, Ru, Mo, Rh or Ir.", "doubts": ["Some of these results are doubtful; see the notes after them."], "results": {"r²SCAN": {"the residual resistivity, in µΩ·cm": 187, "the same from each cell alone, µΩ·cm": [194, 193, 174], "the same from η of 0.2 to 0.6 eV, µΩ·cm": 192, "the same for the perfect crystal, which should give zero, µΩ·cm": 1.9, "states at the Fermi level, per eV and atom": 0.26, "the perfect crystal's states there": 0.24}, "PBEsol": {"the residual resistivity, in µΩ·cm": 180, "the same from each cell alone, µΩ·cm": [187, 183, 170], "the same from η of 0.2 to 0.6 eV, µΩ·cm": 185, "the same for the perfect crystal, which should give zero, µΩ·cm": 2.5, "states at the Fermi level, per eV and atom": 0.29, "the perfect crystal's states there": 0.26}, "LDA": {"the residual resistivity, in µΩ·cm": 180, "the same from each cell alone, µΩ·cm": [187, 183, 171], "the same from η of 0.2 to 0.6 eV, µΩ·cm": 186, "the same for the perfect crystal, which should give zero, µΩ·cm": 2.5, "states at the Fermi level, per eV and atom": 0.29, "the perfect crystal's states there": 0.26}}, "the methods' range, as % of their mean": 4, "the resistivity over the number of defects for each 100 of all the sites, µΩ·cm": {"r²SCAN": 32, "PBEsol": 31, "LDA": 31}, "each element's rough share of the states at the Fermi level within the atoms' spheres, in r²SCAN, %": {"Zr": 61, "Al": 35, "Cl": 4}, "the relaxed cells, in PBEsol": {"density, g/cm³": 3.79, "the perfect crystal's density, g/cm³": 4.19, "swelling over the perfect crystal with as many sites, % by volume (unsure by 0.5 points or more)": 2.2, "the largest principal strain of any cell against the perfect crystal, at equal volumes, % (unsure by up to 2 points)": 2.3, "rms move of the atoms from their sites, Å": 0.29, "shortest and typical distance from an atom of the first element to the nearest of the second, Å": {"Cl–Cl": [2.97, 3.14], "Cl–Zr": [3.85, 4.08], "Cl–Al": [2.3, 2.41], "Zr–Zr": [3.9, 3.99], "Zr–Al": [2.73, 2.82], "Al–Al": [2.57, 2.77]}}, "the first cell": {"vectors, Å": [[-8.061, -12.153, 0.011], [12.101, -8.108, 0.01], [0.003, -0.017, 17.063]], "atoms, Å": [["Al", 2.07, -16.19, 0.07], ["Al", 0.04, -14.16, 0.03], ["Al", 1.9, -16.29, 4.2], ["Al", -0.03, -14.17, 3.91], ["Al", -0.02, -16.32, 6.66], ["Al", 0.0, -16.19, 10.67], ["Al", 4.06, -18.25, 8.51], ["Al", 2.0, -16.17, 8.52], ["Al", 3.94, -18.06, 12.77], ["Al", 1.97, -16.19, 12.84], ["Al", 2.17, -18.33, 15.02], ["Al", 2.09, -18.27, 2.06], ["Al", 6.07, -16.17, 0.05], ["Al", 4.07, -14.05, 0.09], ["Al", 6.15, -16.0, 4.13], ["Al", 4.09, -14.29, 4.32], ["Al", 3.95, -16.17, 6.56], ["Al", 4.02, -16.21, 10.63], ["Al", -2.05, -12.18, 17.03], ["Al", -4.04, -10.24, 17.04], ["Al", -2.0, -11.98, 4.28], ["Al", -3.87, -10.04, 4.22], ["Al", -3.96, -12.21, 6.54], ["Al", -4.02, -12.19, 10.53], ["Al", -0.02, -14.19, 8.54], ["Al", -1.99, -12.23, 8.51], ["Al", 0.01, -14.24, 12.82], ["Al", -1.97, -12.34, 12.73], ["Al", -2.03, -14.18, 15.02], ["Al", -2.03, -14.21, 2.04], ["Al", 2.12, -12.12, 0.08], ["Al", -0.01, -10.09, 16.99], ["Al", 1.89, -11.97, 4.26], ["Al", -0.06, -10.09, 4.29], ["Al", -0.02, -12.04, 6.65], ["Al", 0.01, -12.21, 10.61], ["Al", 3.94, -14.18, 8.51], ["Al", 1.97, -12.17, 8.57], ["Al", 4.03, -14.28, 12.8], ["Al", 2.03, -12.36, 12.86], ["Al", 2.04, -14.22, 15.0], ["Al", 2.16, -14.04, 2.15], ["Al", 6.13, -12.16, 16.9], ["Al", 4.05, -10.16, 17.06], ["Al", 6.01, -12.16, 4.64], ["Al", 4.02, -10.12, 4.65], ["Al", 3.87, -12.25, 6.5], ["Al", 3.94, -12.15, 10.64], ["Al", 8.03, -14.19, 8.56], ["Al", 6.0, -12.17, 8.56], ["Al", -4.11, -6.27, 12.74], ["Al", 5.86, -12.21, 12.7], ["Al", 6.09, -14.16, 14.93], ["Al", 6.16, -14.19, 1.93], ["Al", -2.08, -4.07, 17.05], ["Al", 8.2, -10.19, 16.96], ["Al", -1.94, -4.08, 4.3], ["Al", 8.12, -10.0, 4.3], ["Al", 8.09, -12.17, 6.45], ["Al", 8.04, -12.18, 10.7], ["Al", -4.11, -10.14, 8.48], ["Al", 6.02, -16.26, 8.49], ["Al", -4.06, -9.96, 12.75], ["Al", 5.98, -16.25, 12.86], ["Al", -6.12, -10.08, 15.21], ["Al", -6.02, -10.14, 2.1], ["Al", -1.97, -8.13, 16.99], ["Al", 8.09, -14.13, 17.05], ["Al", -1.93, -8.1, 4.29], ["Al", -3.89, -6.26, 4.35], ["Al", -4.08, -8.15, 6.46], ["Al", -4.09, -8.12, 10.58], ["Al", 0.03, -10.1, 8.66], ["Al", -2.06, -8.12, 8.58], ["Al", -0.27, -10.41, 12.84], ["Al", -2.15, -8.1, 12.71], ["Al", -2.07, -10.19, 15.08], ["Al", -1.98, -10.1, 2.06], ["Al", 2.04, -8.13, 17.06], ["Al", -0.02, -6.13, 17.03], ["Al", 1.8, -8.07, 4.32], ["Al", -0.03, -6.04, 4.28], ["Al", -0.03, -8.1, 6.49], ["Al", -0.01, -8.12, 10.62], ["Al", 3.95, -10.15, 8.64], ["Al", 2.01, -8.15, 8.64], ["Al", 4.21, -10.1, 12.9], ["Al", 2.31, -7.82, 12.8], ["Al", 2.05, -10.12, 15.04], ["Al", 1.96, -10.07, 1.91], ["Al", 6.03, -8.06, 0.02], ["Al", 4.04, -6.14, 0.07], ["Al", 6.24, -8.06, 4.31], ["Al", 3.97, -5.98, 4.36], ["Al", 4.01, -8.11, 6.52], ["Al", 4.04, -8.11, 10.61], ["Al", 8.06, -10.15, 8.56], ["Al", 6.04, -8.13, 8.58], ["Al", 7.99, -9.95, 12.76], ["Al", 6.03, -8.01, 12.78], ["Al", 6.11, -10.15, 14.97], ["Al", 6.26, -10.13, 1.72], ["Al", 10.24, -8.1, 0.05], ["Al", 8.12, -6.09, 0.02], ["Al", 9.97, -8.06, 4.36], ["Al", 8.1, -6.06, 4.31], ["Al", 8.08, -8.12, 6.49], ["Al", 8.05, -8.09, 10.68], ["Al", -0.01, -2.05, 8.55], ["Al", 10.07, -8.14, 8.57], ["Al", -0.04, -2.23, 12.77], ["Al", 10.01, -8.09, 12.82], ["Al", 10.23, -10.06, 15.08], ["Al", 10.03, -10.2, 2.05], ["Al", -0.01, -6.1, 8.57], ["Al", -2.02, -4.06, 8.57], ["Al", 0.04, -5.96, 12.73], ["Al", -1.91, -4.11, 12.73], ["Al", -2.04, -6.08, 15.04], ["Al", -2.11, -5.99, 2.06], ["Al", 2.01, -4.14, 0.06], ["Al", -0.01, -1.99, 0.09], ["Al", 1.96, -4.12, 4.28], ["Al", 0.02, -2.19, 4.34], ["Al", -0.01, -4.1, 6.43], ["Al", -0.01, -4.07, 10.61], ["Al", 4.03, -6.09, 8.55], ["Al", 2.02, -4.07, 8.53], ["Al", 4.16, -5.92, 12.81], ["Al", 2.03, -4.06, 12.87], ["Al", 2.02, -6.1, 14.99], ["Al", 2.04, -6.15, 2.14], ["Al", 6.06, -4.07, 0.02], ["Al", -4.03, -14.13, 17.06], ["Al", 6.06, -4.3, 4.19], ["Al", -4.08, -14.39, 4.22], ["Al", 4.08, -4.04, 6.45], ["Al", 4.05, -4.08, 10.6], ["Al", 8.06, -6.15, 8.57], ["Al", -2.02, -16.17, 8.49], ["Al", 8.09, -6.08, 12.82], ["Al", -1.92, -16.21, 12.85], ["Al", 6.08, -6.06, 14.97], ["Al", 6.02, -6.17, 2.09], ["Al", -6.09, -12.17, 0.22], ["Al", 4.07, -18.27, 0.1], ["Al", -5.72, -12.39, 4.38], ["Al", 3.84, -17.96, 4.36], ["Al", -8.04, -12.17, 6.52], ["Al", 12.06, -8.12, 10.66], ["Al", -3.97, -14.21, 8.48], ["Al", -6.06, -12.15, 8.49], ["Al", -4.02, -14.41, 12.76], ["Al", -6.0, -12.19, 12.43], ["Al", 1.96, -2.11, 15.24], ["Al", 2.0, -2.05, 2.12], ["Cl", -4.19, -12.13, 14.12], ["Cl", -1.67, -14.22, 5.65], ["Cl", 1.5, -14.29, 5.72], ["Cl", 4.48, -11.67, 2.81], ["Cl", 7.49, -12.15, 2.79], ["Cl", 8.2, -12.08, 14.08], ["Cl", -6.19, -10.22, 5.5], ["Cl", 0.01, -8.28, 14.01], ["Cl", 1.85, -10.01, 11.65], ["Cl", 4.14, -8.53, 2.92], ["Cl", -7.91, -12.03, 3.18], ["Cl", -7.24, -12.16, 14.38], ["Zr", 0.01, -16.21, 2.04], ["Zr", 0.05, -16.24, 15.11], ["Zr", 2.0, -18.23, 10.58], ["Zr", 2.01, -18.28, 6.58], ["Zr", 4.06, -16.16, 2.11], ["Zr", 4.03, -16.18, 15.1], ["Zr", -3.96, -12.17, 2.15], ["Zr", -2.06, -14.22, 10.6], ["Zr", 0.0, -12.13, 2.07], ["Zr", 0.03, -12.21, 15.05], ["Zr", 2.02, -14.22, 10.58], ["Zr", 4.02, -12.19, 14.97], ["Zr", 6.02, -14.18, 10.57], ["Zr", 6.04, -14.18, 6.51], ["Zr", -6.08, -10.15, 10.56], ["Zr", -3.97, -8.13, 2.03], ["Zr", -4.07, -8.13, 15.06], ["Zr", -2.06, -10.17, 10.6], ["Zr", -2.04, -10.09, 6.57], ["Zr", -0.04, -8.06, 2.01], ["Zr", 1.99, -10.08, 6.53], ["Zr", 4.07, -8.07, 15.01], ["Zr", 6.04, -10.16, 10.57], ["Zr", 6.05, -10.13, 6.53], ["Zr", 8.12, -8.07, 2.02], ["Zr", 8.1, -8.07, 15.05], ["Zr", 10.05, -10.14, 10.61], ["Zr", 10.08, -10.16, 6.5], ["Zr", -2.06, -6.09, 10.59], ["Zr", -2.03, -6.1, 6.56], ["Zr", -0.01, -4.09, 2.06], ["Zr", 0.04, -4.12, 15.07], ["Zr", 2.04, -6.07, 10.56], ["Zr", 2.01, -6.11, 6.53], ["Zr", 4.03, -4.11, 2.04], ["Zr", 4.05, -4.04, 15.1], ["Zr", 6.07, -6.05, 10.54], ["Zr", 6.01, -6.15, 6.54], ["Zr", 2.02, -2.07, 10.57], ["Zr", 2.02, -2.07, 6.53]]}, "notes_on_the_results": {"doubts": ["In the relaxation up to 16 of a cell's atoms on sites moved by over 0.6 Å, so many of its defects may have changed their form, and the name says only how they began."]}, "run_times": ["relaxations with the learned potential PET-MAD, and not DFT, 4 runs (208 atoms): 41 to 109 s each on 4 vCPUs (AMD EPYC).", "PBEsol relaxation, in VASP, 6 runs (208 atoms): 794 to 4,400 s each on 32 vCPUs (AMD EPYC).", "r²SCAN single point with optical matrix elements, in VASP, 6 runs (208 atoms): 1,713 to 2,845 s each on 32 vCPUs (AMD EPYC).", "PBEsol single point with optical matrix elements, in VASP, 6 runs (208 atoms): 833 to 1,877 s each on 32 vCPUs (AMD EPYC).", "LDA single point with optical matrix elements, in VASP, 6 runs (208 atoms): 992 to 3,074 s each on 32 vCPUs (AMD EPYC, Intel Xeon)."]}